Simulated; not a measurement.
{"formula": "Sc4Pd3Sn", "space_group": "R-3m", "property": "relaxed structure and formation energy", "method": {"name": "r²SCAN", "program": "dft", "known_error": "On alloys and other crystals with few anions or none in our tests, it missed measured formation enthalpies by 0.05 eV per atom and volumes by 1.5% on average. Its competing phases and elements may have used any of our builds. Put on one zero, their energies agreed within 0.13 meV per atom in nine of ten, but about one magnetic run in fifty ended in another state."}, "notes": ["The values with spin–orbit coupling rest on a further run, with no atom moved. All the others leave it out.", "The hull is built from a list of measured and predicted phases of these elements, in the same method. Most of those were relaxed by a learned potential and then loosely by DFT, which in a few left the potential's cell as it was.", "In our tests the cohesive energies of 22 transition metals missed by 0.4 eV per atom on average, and a compound carries its elements' errors in proportion.", "The states at the Fermi level are averaged over about 0.1 eV.", "A label such as Sc1 counts that element's sites, in the structure's order.", "The formation energy is relative to hcp Sc (ferromagnetic in r²SCAN, unlike the real metal; the moments lower that metal by about 40 meV per Sc atom), fcc Pd (ferromagnetic in r²SCAN, unlike the real metal; the moments lower that metal by about 10 meV per Pd atom) and grey Sn.", "Our list of phases has no other structure of this formula, so none was compared.", "r²SCAN puts grey tin, the reference for Sn, about 0.1 eV per atom too far below white tin, the metal (against the real difference in Mehl et al., arXiv:2010.07168). So a metal's formation energy can be about 0.1 eV too high for each Sn atom, as our fit to measured intermetallics also finds, with a wide scatter. That changes its energy above the hull only where elemental Sn is a competing phase."], "structure": {"cell": {"a": 4.753, "c": 23.303}, "sites": [["Sc", "6c", 0, 0, 0.1176], ["Sc", "6c", 0, 0, 0.3695], ["Pd", "3a", 0, 0, 0], ["Pd", "6c", 0, 0, 0.2435], ["Sn", "3b", 0, 0, 0.5]], "relaxed_in": "r²SCAN", "before_relaxation": {"source": "a calculated one from the Alexandria database", "space_group": "R-3m", "cell": {"a": 4.773, "c": 23.404}, "sites": [["Sc", "6c", 0, 0, 0.118], ["Sc", "6c", 0, 0, 0.3698], ["Pd", "3a", 0, 0, 0], ["Pd", "6c", 0, 0, 0.2438], ["Sn", "3b", 0, 0, 0.5]]}}, "values": {"formation_energy_eV_per_atom": -0.837, "energy_above_hull_meV_per_atom": 38, "cohesive_energy_eV_per_atom": 4.8, "band_gap_eV": 0.0, "states_at_fermi_level_per_eV_per_atom": 0.65, "unenhanced_sommerfeld_coefficient_mJ_per_K2_per_mol_of_atoms": 1.54, "density_g_per_cm3": 6.75, "volume_Å3_per_atom": 19.0, "magnetic_order": "none", "formation_energy_with_spin_orbit_eV_per_atom": -0.835, "band_gap_with_spin_orbit_eV": 0.0, "states_at_fermi_level_with_spin_orbit_per_eV_per_atom": 0.65, "dimensions_of_bonding": 3, "is_polar": false, "nearest_neighbours_Å": {"Sc–Pd": 2.74, "Sc–Sn": 2.97}, "neighbours": {"Sc1": "5 Pd (1 at 2.74, 3 at 2.82 and 1 at 2.93 Å), 3 Sn at 2.97 Å and 6 Sc (3 at 3.34 and 3 at 3.57 Å)", "Sc2": "7 Pd (3 at 2.87, 1 at 2.94 and 3 at 3.02 Å), 1 Sn at 3.04 Å and 6 Sc (3 at 3.22 and 3 at 3.34 Å)", "Pd1": "8 Sc (2 at 2.74 and 6 at 2.87 Å) [cube]", "Pd2": "8 Sc at 2.82 to 3.02 Å and 3 Sn at 3.28 Å", "Sn": "8 Sc (6 at 2.97 and 2 at 3.04 Å) and 6 Pd at 3.28 Å"}, "shortest_distances_of_other_pairs_Å": {"Pd–Pd": 3.45}, "lowest_mixture_of_other_formulas": [{"formula": "ScPd", "space_group": "Pm-3m", "share_of_atoms": 0.55, "formation_energy_eV_per_atom": -0.908, "structure_is_from": "the Materials Project"}, {"formula": "Sc2Pd2Sn", "space_group": "P4/mbm", "share_of_atoms": 0.25, "formation_energy_eV_per_atom": -0.9, "structure_is_by_analogy": true}, {"formula": "Sc5Sn3", "space_group": "P6_3/mcm", "share_of_atoms": 0.2, "formation_energy_eV_per_atom": -0.753, "structure_is_from": "the Materials Project"}], "energy_above_that_mixture_meV_per_atom": 38}, "notes_on_the_results": {"notes": ["DFT reaches this structure both by itself and after a learned potential has taken the relaxation's first steps. No distortion of lower symmetry was looked for, except any that an order of spins or orbitals brings, so the crystal may be unstable against one.", "No lower state came from starting with parallel or opposed spins."]}, "run_times": {"relaxation_and_ground_state": ["The learned potential PET-MAD, first guess at the structure, which DFT may not use (8 atoms): 11 s on 4 vCPUs (AMD EPYC).", "r²SCAN single point, 10 runs (8 atoms): from 8 s (256 k-points, light settings) to 20 s (256 k-points, spin-polarised, light settings) on 4 vCPUs (AMD EPYC), summing to 2.4 min.", "r²SCAN single point, 2 runs (16 atoms, 128 k-points, spin-polarised, light settings): 10 to 12 s each on 16 vCPUs (AMD EPYC).", "r²SCAN relaxation, 2 runs (8 atoms): 10 s (108 k-points, 4 steps) and 26 s (256 k-points, 6 steps) on 4 vCPUs (AMD EPYC).", "r²SCAN single point with band energies (8 atoms, 256 k-points, bands at 154 k-points): 23 s on 4 vCPUs (AMD EPYC).", "r²SCAN single point with density of states (8 atoms, 108 k-points, 864-point k-mesh for the density of states): 15 s on 4 vCPUs (AMD EPYC).", "r²SCAN+SOC single point with density of states (8 atoms, 108 k-points, 864-point k-mesh for the density of states): 15 s on 16 vCPUs (AMD EPYC).", "Together these used 25 vCPU-minutes."]}}